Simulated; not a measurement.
{"formula": "K2LiCaBr5", "space_group": "Cmc2_1", "property": "Bader charges", "method": {"name": "r²SCAN+rVV10, with Bader's analysis of the density", "program": "our DFT code", "known_error": "In our tests on over 100 crystals, our DFT code's and VASP's mean charges of an element differed by 0.01 e in the median, and by about 0.3 e at most, in perchlorates, where our DFT code's match a calculation with all the electrons."}, "notes": ["A Bader charge is not an oxidation state: in a salt it's usually smaller, and in an alloy it also counts how the atoms share the space.", "Our own script averages the atoms' charges, and gives any maximum of the density on a bond between two like atoms of a non-metal or metalloid to those atoms.", "The remaining notes are on the crystal's structure and ground state.", "The gap of a halide in r²SCAN+rVV10 is typically 25 to 35% too narrow, by our tests."], "structure": {"cell": {"a": 4.318, "b": 18.561, "c": 13.5}, "sites": [["K", "4a", 0, 0.1054, 0], ["K", "4a", 0, 0.1269, 0.3616], ["Li", "4a", 0, 0.4512, 0.244], ["Ca", "4a", 0, 0.2053, 0.6602], ["Br", "4a", 0, 0.0504, 0.6489], ["Br", "4a", 0, 0.2875, 0.0158], ["Br", "4a", 0, 0.3103, 0.3053], ["Br", "4a", 0, 0.3571, 0.6773], ["Br", "4a", 0, 0.4961, 0.9082]], "relaxed_in": "r²SCAN+rVV10", "starting_structure": "a calculated one from the Alexandria database"}, "values": {"mean_charges_e": {"K": 0.85, "Li": 0.9, "Ca": 1.56, "Br": -0.83}, "mean_basin_volumes_Å3": {"K": 21.6, "Li": 3.9, "Ca": 13.7, "Br": 41.9}}, "ground_state": {"method": "r²SCAN+rVV10", "program": "our DFT code", "energy_above_hull_meV_per_atom": 5, "magnetic_order": "none"}, "run_times": {"this_property": ["Our DFT code, r²SCAN+rVV10 single point with Bader charges (18 atoms, 80 k-points): 27 s on 16 vCPUs (Intel Xeon)."]}}